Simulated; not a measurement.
{"formula": "Gd2Ge2O7", "space_group": "P4_12_12", "property": "dielectric response", "method": {"name": "r²SCAN finite displacements for the vibrations and the Born charges, by forces and Berry phases, and HSE06 perturbation theory for the electronic permittivity, at 0 K, in its magnetic order", "program": "dft", "known_error": "In our tests of this method on magnetic insulators in which HSE06 gave a value, most of them with a U, the electronic permittivity was typically 5% from the measured one (12 crystals, whose mean errors reached 10%), and the static one typically 7% (15, many measured at room temperature, whose mean errors reached 21%)."}, "notes": ["Perturbation theory here doesn't take r²SCAN with spin, so the electronic permittivity is HSE06's, on the same structure.", "The indices and the reflectance, at normal incidence, hold well below the gap and above the vibrations, and the polarisability is by Clausius and Mossotti's relation. A single permittivity is a mean over directions, and the single index and the reflectance follow from the mean electronic permittivity. The principal indices are listed lowest first, and the birefringence is their spread.", "Tensors have x along a and y in the plane of a and b, and a Born tensor is that of the atom at its site's listed position, with a row for each direction of the field. An element's sites are numbered in the structure's order.", "The listed frequencies are harmonic, at Γ and transverse, with each degenerate set given once. Stability away from Γ wasn't calculated.", "The static permittivity is for a cell that keeps its shape, so it leaves out any part from a piezoelectric strain.", "The remaining notes are on the crystal's structure and ground state.", "The gap in r²SCAN is typically 20 to 30% too narrow, by our tests.", "r²SCAN can choose the wrong magnetic order, or give one to a crystal that really has none."], "caution": "The crystal's structure or ground state is in some doubt; see the notes after the results.", "structure": {"cell": {"a": 6.889, "c": 12.548}, "sites": [["Gd", "8b", 0.1227, 0.3501, 0.1152], ["Ge", "8b", 0.0985, 0.1549, 0.629], ["O", "4a", 0.8038, 0.8038, 0], ["O", "8b", 0.0276, 0.0756, 0.8752], ["O", "8b", 0.0607, 0.6615, 0.1777], ["O", "8b", 0.143, 0.3105, 0.2959]], "relaxed_in": "r²SCAN", "starting_structure": "a calculated one from the Open Quantum Materials Database"}, "values": {"static_permittivity": 11.2, "electronic_permittivity": 3.41, "ionic_permittivity": 7.75, "refractive_index": 1.85, "principal_refractive_indices": [1.836, 1.851, 1.851], "birefringence": 0.015, "reflectance_below_the_gap": 0.088, "electronic_polarisability_Å3_per_formula_unit": 15.8, "static_permittivity_tensor": [[10.5, 0, 0], [0, 10.5, 0], [0, 0, 12.4]], "electronic_permittivity_tensor": [[3.43, 0, 0], [0, 3.43, 0], [0, 0, 3.37]], "born_charges_e": [{"site": "Gd", "mean": 3.96, "tensor": [[3.79, 0.23, 0.14], [0.07, 4.23, -0.08], [0.08, -0.02, 3.85]]}, {"site": "Ge", "mean": 3.48, "tensor": [[3.82, 0.04, 0.04], [-0.05, 3.02, 0.34], [-0.2, 0.08, 3.6]]}, {"site": "O1", "mean": -1.93, "tensor": [[-1.33, -0.08, -0.21], [-0.08, -1.33, 0.21], [-0.23, 0.23, -3.13]]}, {"site": "O2", "mean": -2.11, "tensor": [[-2.84, -0.35, -0.18], [-0.21, -2.13, 0.02], [-0.07, 0.06, -1.35]]}, {"site": "O3", "mean": -2.2, "tensor": [[-1.96, 0.31, -0.23], [0.49, -2.64, 0.12], [-0.25, 0.14, -2.0]]}, {"site": "O4", "mean": -2.17, "tensor": [[-1.16, 0.05, -0.05], [0.06, -2.8, 0.33], [-0.04, 0.31, -2.54]]}], "infrared_active_frequencies_cm-1": [50, 73, 88, 104, 109, 114, 128, 133, 137, 143, 146, 161, 168, 186, 194, 197, 220, 228, 232, 239, 253, 267, 275, 278, 306, 335, 338, 367, 369, 385, 409, 409, 432, 434, 460, 464, 513, 668, 692, 694, 745, 753, 788, 796, 815, 834, 859, 875], "permittivity_that_each_adds": [0.04, 0.18, 0.0, 0.0, 0.01, 0.47, 0.1, 0.0, 0.43, 0.02, 0.23, 0.31, 0.3, 0.64, 0.02, 0.65, 0.34, 0.01, 0.34, 0.13, 0.01, 0.01, 0.8, 0.02, 0.2, 0.46, 0.08, 0.29, 0.01, 0.16, 0.0, 0.1, 0.06, 0.14, 0.13, 0.04, 0.18, 0.45, 0.0, 0.08, 0.1, 0.0, 0.08, 0.0, 0.01, 0.08, 0.03, 0.0], "other_optical_frequencies_cm-1": [52, 63, 65, 86, 98, 113, 114, 116, 139, 153, 161, 163, 169, 184, 191, 194, 204, 221, 222, 227, 242, 256, 258, 285, 285, 295, 314, 347, 349, 358, 370, 414, 424, 427, 432, 462, 489, 507, 521, 661, 667, 689, 731, 769, 774, 815, 816, 834, 864], "highest_polar_longitudinal_frequency_cm-1": 887}, "measured": ["Measured on Gd2Ge2O7 (phase not stated): refractive index 1.922."], "ground_state": {"method": "r²SCAN", "program": "dft", "energy_above_hull_meV_per_atom": 0, "magnetic_order": "antiferromagnetic", "kind_of_order_is_decided_in_this_method": false}, "notes_on_the_results": {"notes": ["Of the 7.75 that the ions add to the mean permittivity, 0.80 comes from the vibration at 275 cm⁻¹ (kinetic energy 85% O), 0.65 from that at 197 cm⁻¹ (77% O and 13% Ge) and 0.64 from that at 186 cm⁻¹ (35% Ge, 35% O and 30% Gd). The lowest vibration that adds 0.1 or more is at 73 cm⁻¹ (66% Gd, 19% Ge and 15% O), and adds 0.18. The polar vibrations' mean frequency, weighted by what each adds and taken over inverse squares, is 190 cm⁻¹. That leaves out those under 73 cm⁻¹, which together add only 0.04.", "The lowest optical vibration's kinetic energy is 65% Gd, 19% Ge and 16% O, and the highest one's 94% O.", "A comparison in PBEsol, on the crystal relaxed again, gave no result. One of its runs stopped before its end. That relaxation, and any run in PBEsol with phonons or Berry phases, count in this record's times, but not in its values.", "The remaining notes are on the crystal's structure and ground state.", "The magnetic order is undecided, since the lowest states are too close to rank with confidence."]}, "run_times": {"this_property": ["r²SCAN finite-difference Γ-point phonons with their ground state (44 atoms, 16 k-points, spin-polarised): 62 min on 16 vCPUs (AMD EPYC).", "r²SCAN single point with Berry-phase polarisation, 34 runs (44 atoms, 32 k-points, spin-polarised): 5.4 to 8.7 min each on 16 vCPUs, summing to 3.8 h.", "HSE06 single point (44 atoms, 8 k-points, spin-polarised): 3.0 min on 16 vCPUs (AMD EPYC).", "HSE06 DFPT permittivity and Born charges with their ground state (44 atoms, 8 k-points, spin-polarised): 32 min on 32 vCPUs (AMD EPYC).", "PBEsol single point (44 atoms, 16 k-points, spin-polarised): 60 s on 4 vCPUs (AMD EPYC).", "PBEsol single point (44 atoms, 64 k-points, spin-polarised): 51 s on 16 vCPUs (AMD EPYC).", "PBEsol relaxation (44 atoms, 16 k-points, spin-polarised, 6 steps): 41 s on 16 vCPUs (AMD EPYC).", "PBEsol single point with band energies, 2 runs (44 atoms, 64 k-points, spin-polarised): 75 s (bands at 4 k-points) and 3.1 min (bands at 41 k-points) on 16 vCPUs (AMD EPYC).", "PBEsol DFPT Γ-point phonons, permittivity and Born charges with their ground state, unfinished (44 atoms, 16 k-points, spin-polarised): 75 min on 16 vCPUs (AMD EPYC).", "Together these used 116 vCPU-hours."]}}